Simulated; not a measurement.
{"property": "hyperfine couplings of a paramagnetic defect, as ESR and ENDOR would see them", "host": "rutile SnO₂", "formula": "SnO2", "defect": "N on a site of O", "symbol": "N_O", "charge": 3, "spin_S": "1", "method": "Every coupling is calculated by DFT, and not measured, in the plane-wave PAW program VASP 6.6.1 (a patched build), with the tensors as in Szász, Hornos, Marsman and Gali (Phys. Rev. B 88, 075202). Each is under its method's name: the screened hybrid HSE06; DD-PBE0, an unscreened hybrid with a share of 1/ε∞ = 0.243 of exact exchange (with ε∞ from r²SCAN in our DFT code); the meta-GGA r²SCAN; or the GGA PBEsol. With less exact exchange a trapped carrier tends to spread further. The cell has 120 sites, on r²SCAN's lattice from our DFT code, with the Γ point alone, a cutoff of 400 eV and the PAW files N, O and Sn_d_GW. The starting structure and the spin came from an earlier search over sites, shapes and spins, in r²SCAN and HSE06 in our DFT code. HSE06 relaxed it at that spin, aiming at forces under 0.05 eV/Å. Each method was then made self-consistent at that one structure and spin, from HSE06's orbitals. The contact term includes VASP's perturbative term for the core's polarisation at N and O, which VASP finds with a GGA's potential in every method. It leaves out the frozen core's polarisation at Sn. The calculation is scalar-relativistic, with no spin–orbit coupling, and so has no g shift and no orbital term. It has no vibrations either. Nuclear spins, moments and abundances are from EasySpin's table, after Stone (IAEA INDC(NDS)-0658 and 0650).", "lab_check": "For nuclei other than transition-metal guests' own, the method passed its check against 73 measured couplings of 45 centres: HSE06's median error in a coupling's size was 7%, with 65 within 30%. DD-PBE0's was 7%, r²SCAN's 10% and PBEsol's 19%. HSE06's median error in 16 measured quadrupole couplings' sizes was 8%, and 58 of 71 centres had the point group of their source's model. Signs weren't checked, and many of the measured values were read from abstracts or from others' tables. Another 8 measured centres have no finished calculation.", "known_error": "In tests in HSE06 on a few centres, the largest coupling of the atom with the most spin changed by up to 7% in a cell twice as large (5 centres, in SiC, AlN, Si₃N₄ and HfO₂), by up to 3% with a higher cutoff and finer grids (9 centres), and by under 1% when relaxed further (10). In the first two of those tests, weaker couplings changed by up to 11% and 6%. All of those were at the Γ point. For five more centres in smaller cells of InGaZnO₄, In₂O₃ and ZnO, three of them at a mean-value point, the higher cutoff and finer grids changed none by over 4%. In narrower gaps the spin reaches further, and the errors are larger: for Se⁺ in Si, in PBEsol, 512 sites on a mesh changed the nearest Si's coupling by about 20%, and a weaker one by over a factor of two. Each PAW file was tested on a few small radicals or free ions, against all-electron X2C in PySCF in the same functional, with the coupling's operator by our own code. Each isotope below has VASP's error in a for the worst test with s-like spin, and for the worst with pure p or d spin, whose a comes from polarisation alone, where there was such a test. Those errors are percentages of the all-electron HSE06 value, and a positive one lies on the side away from zero. With p or d spin, much of r²SCAN's and PBEsol's difference from HSE06 in a is this error in the core's treatment, so b and the atoms' spins compare the functionals more fairly. The field gradients weren't tested in that way. Quadrupole couplings of B, Zn, Ga, Ge and In may be somewhat off. Searching 61 defects again, with three times the random moves, found a lower state at 7 of their 183 stable charges (4%).", "definitions": "Couplings are for H = S·A·I, with the state's whole spin S, and include the sign of the isotope's magnetic moment. The isotropic part a is the contact term. The axial part b is half of the dipolar principal value of largest size, so an axial tensor has a + 2b along its axis and a − b across it. At g = 2, 28.0 MHz splits a line by 1 mT. Vzz is the electric field gradient's principal value of largest size, and η is |Vxx − Vyy|/|Vzz|. In the methods other than HSE06, b and Vzz are from the principal values whose axes lie nearest to HSE06's. An atom's spin is the net spin, in electrons, of all the space that is nearer to it than to any other atom, so a vacancy's is shared among its neighbours. The parts by angular momentum are those within its PAW sphere, which misses much of a diffuse orbital and can take in some of a neighbour's. Places are in Å from the defect's middle. They and the axes are in the Cartesian frame of the primitive cell below. A small v is a vacancy.", "notes": ["In the search this charge was never the lowest, at any Fermi level in the gap, so it would be seen only out of equilibrium, as after light or irradiation."], "structure_in_HSE06": {"in_words": "One N lies between the sites, with 1 O at 1.27 Å and 1 Sn at 2.22 Å. A 3-fold site of O is empty, 1.39 Å from the N.", "atoms_as_element_x_y_z_spin": ["N -0.03 -0.57 -0.39 1.26", "O 0.22 -1.52 -1.21 0.45", "Sn 1.95 -0.87 0.58 0.02", "Sn -1.01 1.59 -1.35 0.01", "Sn -1.06 1.60 2.14 0.00", "O -1.75 2.31 0.39 0.00", "O -2.36 0.05 -1.22 0.05", "O 2.40 0.01 -1.17 0.05", "O -1.85 -2.37 0.38 0.02", "O 0.04 0.60 -2.83 0.03", "O 0.65 -1.74 1.95 0.05", "O 0.53 2.85 1.95 0.00", "O 0.55 2.88 -1.19 0.00", "O -2.29 0.01 1.96 0.00"]}, "spin_on_all_atoms_by_element": {"HSE06": {"N": 1.25, "O": 0.7, "Sn": 0.05}, "DD-PBE0": {"N": 1.25, "O": 0.7, "Sn": 0.05}, "r²SCAN": {"N": 1.22, "O": 0.73, "Sn": 0.05}, "PBEsol": {"N": 1.12, "O": 0.81, "Sn": 0.08}}, "isotopes": {"¹⁴N": {"I": "1", "γ/2π_MHz/T": 3.078, "Q_barn": 0.02044, "natural_abundance_percent": 99.632, "tests_on_radicals": {"with s-like spin": {"all_electron_a_in_HSE06_MHz": 127, "VASP's_error_percent": {"HSE06": 2, "r²SCAN": 13, "PBEsol": 5}}, "with pure p spin": {"all_electron_a_in_HSE06_MHz": 26.2, "VASP's_error_percent": {"HSE06": 6, "r²SCAN": 67, "PBEsol": 22}}, "VASP's_error_in_b_in_HSE06_percent": 3}}, "¹¹⁹Sn": {"I": "1/2", "γ/2π_MHz/T": -15.966, "natural_abundance_percent": 8.59, "tests_on_radicals": {"with s-like spin": {"all_electron_a_in_HSE06_MHz": -4108, "VASP's_error_percent": {"HSE06": -2, "r²SCAN": -3, "PBEsol": 4}}, "with pure p spin": {"all_electron_a_in_HSE06_MHz": -1134, "VASP's_error_percent": {"HSE06": -9, "r²SCAN": -22, "PBEsol": 8}}, "VASP's_error_in_b_in_HSE06_percent": 0}}, "¹⁷O": {"I": "5/2", "γ/2π_MHz/T": -5.774, "Q_barn": -0.0256, "natural_abundance_percent": 0.038, "tests_on_radicals": {"with s-like spin": {"all_electron_a_in_HSE06_MHz": -275, "VASP's_error_percent": {"HSE06": 3, "r²SCAN": 15, "PBEsol": 6}}, "with pure p spin": {"all_electron_a_in_HSE06_MHz": -58.8, "VASP's_error_percent": {"HSE06": 5, "r²SCAN": 69, "PBEsol": 19}}, "VASP's_error_in_b_in_HSE06_percent": 2}}}, "about_the_shells": "No symmetry was imposed on the runs. The approximate point group has those of the crystal's operations that keep the nearby atoms within 0.07 Å (0.2 Å in a flexible network, if its bonds match), and the main spins and their couplings within 15%, in HSE06 or on a mesh if one was run. Spins and tensors are averaged over it, since the supercell and its k-point often have less symmetry than the defect. Where they split like nuclei by more than that, the group found is too low. A shell is the nuclei of one element that lie about as far from the defect's middle and whose principal values match within about 5% of the largest, by symmetry or by chance. Its values are their mean, and its place, neighbours and axis are those of one of them. Only the defect's own atoms, those with the most spin and the most strongly coupled are given, and none that lies nearly as close to the defect's image in the next cell. The values are for one frozen structure, whose spin can be gathered on fewer atoms than ESR finds. A real centre that hops or tunnels between like distortions shows their average, and one on another of the host's sites may differ.", "approximate_point_group": "C1", "shells": [{"nucleus": "¹⁴N", "count": 1, "role": "the defect's own and the one with the most spin in HSE06", "place_Å": "-0.03 -0.57 -0.39", "neighbours": "1 O at 1.27 Å and 1 Sn at 2.22 Å", "spin_on_each_atom": {"HSE06": 1.255, "DD-PBE0": 1.254, "r²SCAN": 1.22, "PBEsol": 1.118}, "spin_in_its_sphere_in_HSE06": {"s": 0.036, "p": 0.867}, "isotropic_a_MHz": {"HSE06": 29.2, "DD-PBE0": 28.8, "r²SCAN": 46.9, "PBEsol": 22.3}, "core's_part_of_a_in_HSE06_MHz": -35.1, "axial_b_MHz": {"HSE06": -18.3, "DD-PBE0": -18.3, "r²SCAN": -18.1, "PBEsol": -15.8}, "principal_values_in_HSE06_MHz": [55.7, 39.4, -7.42], "axis_of_b_in_HSE06": "-0.10 0.76 0.64", "quadrupole_coupling_eQVzz/h_MHz": {"HSE06": 1.89, "DD-PBE0": 1.89, "r²SCAN": 2.18, "PBEsol": 2.07}, "η_in_HSE06": 0.52}, {"nucleus": "¹¹⁹Sn", "count": 1, "place_Å": "1.95 -0.87 0.58", "from_the_nearest_atom_with_the_most_spin_Å": 2.22, "neighbours": "4 O at 1.92 to 2.07 Å and 1 N at 2.22 Å", "spin_on_each_atom": {"HSE06": 0.022, "DD-PBE0": 0.022, "r²SCAN": 0.022, "PBEsol": 0.031}, "spin_in_its_sphere_in_HSE06": {"s": 0.004, "p": 0.011, "d": 0.018, "f": 0.007}, "isotropic_a_MHz": {"HSE06": -68.3, "DD-PBE0": -71.2, "r²SCAN": -107, "PBEsol": -278}, "axial_b_MHz": {"HSE06": -21.2, "DD-PBE0": -21.3, "r²SCAN": -19.3, "PBEsol": -21.9}, "principal_values_in_HSE06_MHz": [-111, -49.3, -44.8], "axis_of_b_in_HSE06": "0.89 -0.30 0.34"}, {"nucleus": "¹¹⁹Sn", "count": 1, "place_Å": "-1.01 1.59 -1.35", "from_the_nearest_atom_with_the_most_spin_Å": 2.56, "neighbours": "5 O at 1.97 to 2.07 Å", "spin_on_each_atom": {"HSE06": 0.008, "DD-PBE0": 0.009, "r²SCAN": 0.008, "PBEsol": 0.014}, "spin_in_its_sphere_in_HSE06": {"s": -0.003, "p": -0.001, "d": 0.009, "f": 0.002}, "isotropic_a_MHz": {"HSE06": 82.5, "DD-PBE0": 81.4, "r²SCAN": 68.3, "PBEsol": 7.16}, "axial_b_MHz": {"HSE06": -5.54, "DD-PBE0": -5.57, "r²SCAN": -5.3, "PBEsol": -7.04}, "principal_values_in_HSE06_MHz": [88.3, 87.8, 71.4], "axis_of_b_in_HSE06": "0.46 -0.57 0.68"}, {"nucleus": "¹¹⁹Sn", "count": 1, "place_Å": "1.59 -0.77 -2.90", "from_the_nearest_atom_with_the_most_spin_Å": 2.99, "neighbours": "6 O at 1.98 to 2.31 Å", "spin_on_each_atom": {"HSE06": 0.012, "DD-PBE0": 0.012, "r²SCAN": 0.013, "PBEsol": 0.016}, "spin_in_its_sphere_in_HSE06": {"s": 0.003, "p": 0.006, "d": 0.007, "f": 0.001}, "isotropic_a_MHz": {"HSE06": -67.3, "DD-PBE0": -68.9, "r²SCAN": -91.7, "PBEsol": -132}, "axial_b_MHz": {"HSE06": -8.85, "DD-PBE0": -8.91, "r²SCAN": -9.18, "PBEsol": -10.5}, "principal_values_in_HSE06_MHz": [-85.0, -58.6, -58.3], "axis_of_b_in_HSE06": "-0.58 -0.38 0.72"}, {"nucleus": "¹⁷O", "count": 1, "place_Å": "0.22 -1.52 -1.21", "from_the_nearest_atom_with_the_most_spin_Å": 1.27, "neighbours": "1 N at 1.27 Å and 2 Sn at 2.30 to 2.31 Å", "spin_on_each_atom": {"HSE06": 0.45, "DD-PBE0": 0.449, "r²SCAN": 0.435, "PBEsol": 0.435}, "spin_in_its_sphere_in_HSE06": {"s": 0.007, "p": 0.349}, "isotropic_a_MHz": {"HSE06": -20.8, "DD-PBE0": -20.2, "r²SCAN": -30.8, "PBEsol": -7.28}, "core's_part_of_a_in_HSE06_MHz": 32.6, "axial_b_MHz": {"HSE06": 20.5, "DD-PBE0": 20.4, "r²SCAN": 19.7, "PBEsol": 18.7}, "principal_values_in_HSE06_MHz": [-61.7, -20.8, 20.2], "quadrupole_coupling_eQVzz/h_MHz": {"HSE06": -8.46, "DD-PBE0": -8.47, "r²SCAN": -8.57, "PBEsol": -7.91}, "η_in_HSE06": 0.09}, {"nucleus": "¹¹⁹Sn", "count": 1, "place_Å": "-1.07 -3.43 -1.20", "from_the_nearest_atom_with_the_most_spin_Å": 3.15, "neighbours": "6 O at 1.96 to 2.30 Å", "spin_on_each_atom": {"HSE06": 0.008, "DD-PBE0": 0.008, "r²SCAN": 0.009, "PBEsol": 0.012}, "spin_in_its_sphere_in_HSE06": {"s": 0.002, "p": 0.004, "d": 0.005, "f": 0.001}, "isotropic_a_MHz": {"HSE06": -36.9, "DD-PBE0": -38.1, "r²SCAN": -54.0, "PBEsol": -94.6}, "axial_b_MHz": {"HSE06": -6.97, "DD-PBE0": -7.02, "r²SCAN": -7.16, "PBEsol": -8.24}, "principal_values_in_HSE06_MHz": [-50.9, -30.6, -29.3], "axis_of_b_in_HSE06": "0.57 0.82 0.09"}, {"nucleus": "¹⁷O", "count": 1, "place_Å": "0.65 -1.74 1.95", "from_the_nearest_atom_with_the_most_spin_Å": 2.7, "neighbours": "3 Sn at 2.06 to 2.15 Å", "spin_on_each_atom": {"HSE06": 0.051, "DD-PBE0": 0.051, "r²SCAN": 0.058, "PBEsol": 0.067}, "spin_in_its_sphere_in_HSE06": {"s": 0.002, "p": 0.044}, "isotropic_a_MHz": {"HSE06": -8.78, "DD-PBE0": -8.76, "r²SCAN": -10.2, "PBEsol": -8.96}, "core's_part_of_a_in_HSE06_MHz": 3.62, "axial_b_MHz": {"HSE06": -4.41, "DD-PBE0": -4.41, "r²SCAN": -4.91, "PBEsol": -5.14}, "principal_values_in_HSE06_MHz": [-17.6, -4.55, -4.2], "axis_of_b_in_HSE06": "0.08 -0.59 0.80", "quadrupole_coupling_eQVzz/h_MHz": {"HSE06": 6.78, "DD-PBE0": 6.76, "r²SCAN": 6.45, "PBEsol": 6.49}, "η_in_HSE06": 0.28}, {"nucleus": "¹⁷O", "count": 1, "place_Å": "-2.35 0.05 -1.22", "from_the_nearest_atom_with_the_most_spin_Å": 2.55, "neighbours": "3 Sn at 2.05 to 2.09 Å", "spin_on_each_atom": {"HSE06": 0.05, "DD-PBE0": 0.05, "r²SCAN": 0.061, "PBEsol": 0.071}, "spin_in_its_sphere_in_HSE06": {"s": 0.002, "p": 0.044}, "isotropic_a_MHz": {"HSE06": -8.07, "DD-PBE0": -8.03, "r²SCAN": -9.44, "PBEsol": -7.22}, "core's_part_of_a_in_HSE06_MHz": 3.61, "axial_b_MHz": {"HSE06": -4.58, "DD-PBE0": -4.59, "r²SCAN": -5.47, "PBEsol": -5.81}, "principal_values_in_HSE06_MHz": [-17.2, -3.76, -3.22], "axis_of_b_in_HSE06": "0.95 -0.12 0.30", "quadrupole_coupling_eQVzz/h_MHz": {"HSE06": 6.54, "DD-PBE0": 6.52, "r²SCAN": 6.1, "PBEsol": 6.0}, "η_in_HSE06": 0.37}], "zero_field_splitting": {"about": "It's for H = D(Sz² − S(S+1)/3) + E(Sx² − Sy²), and has only the electrons' magnetic dipole interaction, in one spin-polarised determinant. That leaves out spin–orbit coupling, which matters beside heavier atoms, or where two spins share one atom or a diatomic. It isn't corrected for spin contamination, which can change it by tens of per cent. A D or an E under about 150 MHz can be wholly the supercell's, and where E is near D/3, D's sign means little. Unless symmetry makes it zero, a small E beside a large D is rough, and is given only as a bound. It missed its check against 8 measured centres in diamond, SiC and h-BN: HSE06's median error in D's size was 42%, with 6 too large, and PBEsol's was 23%.", "D_MHz": {"HSE06": 33319, "DD-PBE0": 33215, "r²SCAN": 32731, "PBEsol": 25160}, "axis_in_HSE06": "-0.12 0.77 0.63"}, "agreement_between_methods": {"about": "Each is against HSE06. The overlap is 1 − Σ|s − s′|/Σ(|s| + |s′|) over all atoms, and is 1 where their spins are the same. The counts and the mean are over the shells above that have a principal value of 5 MHz or more in HSE06, and the mean is of the changes' sizes, in the principal value whose axis lies nearest to that of HSE06's largest. DD-PBE0 has nearly HSE06's share of exact exchange in this host, so their agreement is little test.", "DD-PBE0": {"overlap_of_the_atoms'_spins": 1.0, "shells_with_the_same_sign_of_a": "8 of 8", "same_strongest_shell": true, "mean_change_in_the_largest_principal_value_percent": 1}, "r²SCAN": {"overlap_of_the_atoms'_spins": 0.97, "shells_with_the_same_sign_of_a": "8 of 8", "same_strongest_shell": true, "mean_change_in_the_largest_principal_value_percent": 24}, "PBEsol": {"overlap_of_the_atoms'_spins": 0.92, "shells_with_the_same_sign_of_a": "8 of 8", "same_strongest_shell": true, "mean_change_in_the_largest_principal_value_percent": 67}}, "host_crystal": {"space_group": "P4_2/mnm", "primitive_cell_Å": ["0.0000 0.0000 3.2007", "4.7596 0.0000 0.0000", "0.0000 4.7596 0.0000"], "supercell_matrix": [[-2, 2, -1], [2, -1, -2], [-2, -2, 1]], "nearest_image_Å": 12.4}, "run_times": ["a rough start in PBEsol or PBEsol+U, an HSE06 relaxation, and the couplings in HSE06 and then in the three other methods, in VASP (120 atoms): 7,683 s on 16 vCPUs (AMD EPYC)."]}